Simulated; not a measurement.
{"formula": "NiFe2(PO4)2", "space_group": "P2_1/c", "property": "effective masses", "method": {"name": "r²SCAN+U without spin–orbit coupling or phonons, as the bare bands' conductivity masses, averaged over each edge's carriers at 300 K", "program": "The DFT code and BoltzTraP2 26.3.1"}, "notes": ["A carrier's mass is the harmonic mean over directions.", "The distance to the next band is the least at one k-point, among the states within 0.1 eV of the edge.", "A density-of-states mass is that of one band with both spins which would hold as many carriers.", "The moments are held in their order, which a real crystal may have lost at 300 K. Another order, even of nearly the same energy, can halve or double a heavy mass.", "Values are capped at 50 mₑ. A heavier mass is only rough, and the interpolation's noise can make it far too light.", "These masses can depend strongly on the U, and with the same U two codes differed by a quarter in one of our tests. Real carriers in such a crystal may hop as small polarons, which are left out.", "Coordinates of k are in the reciprocal axes of the conventional cell.", "The remaining notes are on the crystal's structure and ground state.", "In our tests on oxides, the gap in r²SCAN with a U missed measured ones by 0.5 eV on average, and was about as often too wide as too narrow.", "r²SCAN+U can choose the wrong magnetic order, or give one to a crystal that really has none."], "caution": "Some of these results are doubtful; see the notes after them.", "structure": {"cell": {"a": 6.035, "b": 4.713, "c": 10.406, "beta": 90.81}, "sites": [["Ni", "2a", 0, 0, 0], ["Fe", "4e", 0.2637, 0.0241, 0.718], ["P", "4e", 0.2375, 0.5746, 0.9027], ["O", "4e", 0.0272, 0.7264, 0.8413], ["O", "4e", 0.2202, 0.2485, 0.399], ["O", "4e", 0.2442, 0.6949, 0.0402], ["O", "4e", 0.4289, 0.6829, 0.8204]], "relaxed_in": "r²SCAN+U (U = 2.4 eV on Ni and 2.5 eV on Fe)", "starting_structure": "a calculated one from the Materials Project"}, "values": {"electron_mass_mₑ": "over 50", "electron_masses_by_direction_mₑ": {"along b": "over 50", "at 14° from the normal to the bc plane": "over 50", "at 14° from c": "over 50"}, "electron_density_of_states_mass_mₑ": 30, "effective_density_of_conduction_states_at_300_K_per_cm3": 4.1e+21, "conduction_bottom_at": "zone-boundary point k = (0, 0.5, 0)", "distance_to_the_next_conduction_band_of_its_spin_eV": 0.0, "distance_to_the_conduction_bottom_of_the_other_spin_eV": 0.56, "hole_mass_mₑ": "over 50", "hole_masses_by_direction_mₑ": {"along c": 28, "along b": "over 50", "along a": "over 50"}, "hole_density_of_states_mass_mₑ": 25, "effective_density_of_valence_states_at_300_K_per_cm3": 3.1e+21, "valence_top_at": "Γ", "distance_to_the_next_valence_band_of_its_spin_eV": 0.0, "distance_to_the_valence_top_of_the_other_spin_eV": 0.02}, "ground_state": {"method": "r²SCAN+U", "program": "dft", "energy_above_hull_meV_per_atom": 0, "magnetic_order": "ferrimagnetic", "kind_of_order_is_decided_in_this_method": false}, "notes_on_the_results": {"notes": ["Electrons, whose edge lies at the zone-boundary point k = (0, 0.5, 0): 120 mₑ along b, 160 at 14° from the normal to the bc plane and 200 at 14° from c, with a harmonic mean of 160. Their density-of-states mass, that of one band with both spins which would hold as many carriers as all their valleys do, is 29.8 mₑ. At the edge's own wavevector, the next band of its spin lies 0.01 eV higher. Among the states within 0.1 eV of the edge, that vertical distance falls to zero. The other spin's edge lies about 0.56 eV higher.", "Holes, whose edge lies at Γ: 27.8 mₑ along c, 160 along b and 420 along a, with a harmonic mean of 67. Their density-of-states mass, that of one band with both spins which would hold as many carriers as all their valleys do, is 24.6 mₑ. At the edge's own wavevector, the next band of its spin lies 0.07 eV lower. Among the states within 0.1 eV of the edge, that vertical distance falls to zero. The other spin's edge lies about 0.02 eV lower.", "The remaining notes are on the crystal's structure and ground state.", "The magnetic order is undecided, since the lowest states are too close to rank with confidence."], "on_the_method": {"known_error": "We have no test on magnets or on bands as narrow as its electrons' and holes', whose masses depend strongly on the functional and the U, and whose real carriers often hop as small polarons."}}, "run_times": {"this_property": ["r²SCAN+U single point with band energies, 5 runs (26 atoms, 120 k-points, spin-polarised): from 37 s (bands at 1 k-point) to 2.4 min (bands at 320 k-points) on 16 vCPUs (AMD EPYC), summing to 7.3 min.", "BoltzTraP2, band interpolation and Boltzmann transport (26 atoms, 8 bands, 128 irreducible k-points): 4 s on 4 vCPUs (AMD EPYC).", "Together these used 2.0 vCPU-hours."]}}